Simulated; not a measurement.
{"title": "SiH₃Cl(g) → SiH₂Cl* + H*, at two bonded surface atoms (bare Si and bare Si) on otherwise H-covered Si(110)", "sort": "dissociative adsorption", "process": "epitaxy on Si from the vapour, or its doping, pretreatment or contamination", "equation": "SiH₃Cl(g) → SiH₂Cl* + H*", "surface": "H-covered Si(110): unreconstructed. Each dangling bond bears H, except at the reacting site. The site is two bonded surface atoms (Si and Si), which are bare. What it costs to uncover a site isn't counted. In the equation, * marks a group on the surface.", "molecules": ["chlorosilane"], "series": [{"series": "dissociative adsorption, as the reaction changes (crystal: Si; face: (110); cover of the other sites: H; at two bonded surface atoms (bare Si and bare Si))", "what_changes": "the reaction", "here": "SiH₃Cl(g) → SiH₂Cl* + H*"}, {"series": "dissociative adsorption, as the face changes (reaction: SiH₃Cl(g) → SiH₂Cl* + H*; crystal: Si; cover of the other sites: H)", "what_changes": "the face", "here": "(110), at two bonded surface atoms (bare Si and bare Si)"}, {"series": "dissociative adsorption, as the crystal changes (reaction: SiH₃Cl(g) → SiH₂Cl* + H*; face: (110); cover of the other sites: H; site: two bonded surface atoms)", "what_changes": "the crystal", "here": "Si, at two bonded surface atoms (bare Si and bare Si)"}, {"series": "dissociative adsorption, as the site changes (reaction: SiH₃Cl(g) → SiH₂Cl* + H*; crystal: Si; face: (110); cover of the other sites: H)", "what_changes": "the site", "here": "at two bonded surface atoms (bare Si and bare Si)"}], "method": {"slab": "The slab has 5 atomic layers, and was built at the bulk's r²SCAN+rVV10 lattice constants. Its lowest layer is held, as is the underside's ending of H. The top's reconstruction and cover were chosen, and weren't tested against others. For this record DFT relaxed all but the 24 held atoms of the slab's 82 (Si₆₀H₂₂), in a periodic cell of 11.53 by 10.87 Å at 90° (1.25 nm²) that is 27.5 Å high.", "dft": "Plane-wave PAW DFT in our DFT code, with a cutoff of 510 eV (around which the plane waves fade out), a 2×2 mesh of k-points shifted from Γ by 0.5 and 0.5 of a step, Gaussian smearing of 0.02 eV and a dipole correction. Each gas is one molecule in a box, at the same cutoff. Structures were converged on r²SCAN+rVV10's own forces, to 0.03 eV/Å unless a doubt says otherwise, by our optimiser, in which a learned potential only chooses the next point. Each energy is then a single point with a search for lower electronic states, magnetic ones included. The values in HSE06-D3(BJ), rev-vdW-DF2 and RPBE are such single points on r²SCAN+rVV10's structures, and not those methods' own minima or saddles. RPBE has no dispersion term, so can put a state that dispersion binds, as it does a large adsorbed molecule, far too high.", "search": "Paths were searched with the potential PET-MAD (PET-MAD-S 1.6, learned from r²SCAN without spin), with D3(BJ) added. From 2 choices of reacting atoms it relaxed 110 poses with the bonds half made, tried to climb from 20 of them to saddles, and drove the bonds from 10 other starts, and found 10 paths, repeats included. 3 of the lowest paths were then tried in DFT. The record gives one that runs downhill from the gas if there is one, and otherwise the lowest, preferring those without side reactions. Each saddle has a negative curvature in DFT, and was followed down on both sides. A lower path, or another reaction altogether, may exist. Any barrier between the gas and the path's start wasn't searched for in DFT.", "clusters": "A value “on a cluster” is the slab's in HSE06-D3(BJ), plus the named method's less HSE06-D3(BJ)'s on H15ClSi7, which is cut from each structure around the reacting atoms, with H on its 10 cut bonds. A gas is its own cluster. Those runs are our DFT code's, all-electron and scalar-relativistic, with the functionals in x2c-TZVPPall with added diffuse functions, and with no counterpoise correction. CCSD(T) is on restricted Hartree–Fock orbitals, with a frozen core and frozen natural orbitals, in x2c-TZVPPall, and MP2 adds the step to x2c-QZVPPall with diffuse functions, without extrapolating. Whatever the cluster leaves out, such as most of a molecule's binding by dispersion, stays the hybrid's. As a test of the cut, the change from r²SCAN+rVV10 to HSE06-D3(BJ) in the barrier differs by 0.03 eV between cluster and slab, or 17% of that value.", "zero_point_terms": "They are harmonic, from the vibrations of 13 atoms at and around the reacting bonds, with all the others held. Each is for r²SCAN+rVV10's own states, and needn't suit a method whose value is between others.", "warnings": "The optimiser's points go through the program's interface for dynamics, which can warn of a trajectory's energy whenever the search jumps to an unrelated structure. A real change of electronic state at a given structure shows against its single point, and is then listed as a doubt."}, "known_errors": ["This sort of step missed our check against measurements. Against 3 measured activation energies of hydrides' and HCl's sticking on Si(001) and Ge(001), with zero-point terms added and the lowest of our mechanisms for each, r²SCAN+rVV10 was off by 0.33 eV on average (98% of their mean size), and too low in each. On the same structures the error was 0.26 eV (77%) in HSE06-D3(BJ), 0.21 eV (62%) in rev-vdW-DF2, 0.19 eV (57%) in RPBE. An apparent activation energy of sticking is only a rough measure of the saddle's energy from the gas.", "In 94 random steps of this kind, a second search with two to four times the tries found a path more than 0.1 eV lower, or one with no barrier, in 6, where barriers averaged 1.0 eV. Six slower ones hadn't ended, and neither search can find a mechanism that wasn't among its routes.", "On our structures, mostly of non-metals, VASP's single points repeated 133 of r²SCAN+rVV10's barriers to 0.008 eV on average (1% of their mean size), and 159 reaction energies to 0.012 eV (1%). A finer k-mesh moved such values by under 0.01 eV on average (under 1%), and by 0.17 eV at most.", "Energies are electronic ones, extrapolated to no smearing, with no zero-point, thermal or entropy terms and no spin–orbit coupling. They hold for this slab and coverage, and the slab's size wasn't varied for this case."], "reacting_bonds": {"site_and_mechanism": "SiH₂Cl goes to a surface Si atom and H to the other", "bonds_to_form": ["Si83–Si2", "H85–Si5"], "bonds_to_break": ["Si83–H85"]}, "outcome": "One saddle was found on the path.", "values": [{"quantity": "barrier", "definition": "The energy of the saddle less that of the path's start.", "eV": {"r²SCAN+rVV10": 0.16, "CCSD(T) on a cluster": 0.28, "HSE06-D3(BJ)": 0.19, "rev-vdW-DF2": 0.24, "RPBE": 0.19, "ωB97M-V on a cluster": 0.29}, "agreement": "The slab's 3 methods with dispersion span 0.08 eV, or 50% of r²SCAN+rVV10's value.", "zero_point_term_to_add_eV": {"r²SCAN+rVV10": -0.01}}, {"quantity": "saddle's energy from the gas", "definition": "The energy of the saddle less that of the reactants apart. It's negative where the saddle lies below the gas's level.", "eV": {"r²SCAN+rVV10": -0.29, "CCSD(T) on a cluster": -0.11, "HSE06-D3(BJ)": -0.37, "rev-vdW-DF2": -0.17, "RPBE": 0.32, "ωB97M-V on a cluster": -0.18}, "agreement": "The slab's 3 methods with dispersion agree on the sign, and span 0.20 eV, or 69% of r²SCAN+rVV10's value. RPBE, without dispersion, has the opposite sign to r²SCAN+rVV10.", "zero_point_term_to_add_eV": {"r²SCAN+rVV10": 0.02}}, {"quantity": "reverse barrier", "definition": "The energy of the saddle less that of the path's end.", "eV": {"r²SCAN+rVV10": 2.13, "CCSD(T) on a cluster": 2.32, "HSE06-D3(BJ)": 2.15, "rev-vdW-DF2": 2.03, "RPBE": 1.95, "ωB97M-V on a cluster": 2.26}, "agreement": "The slab's 3 methods with dispersion span 0.12 eV, or 6% of r²SCAN+rVV10's value.", "zero_point_term_to_add_eV": {"r²SCAN+rVV10": -0.03}}, {"quantity": "largest rise", "definition": "Each method's own largest rise from one state to a later one, between the reactants and the products, among the states that it calculated. In r²SCAN+rVV10 it's from the path's start to the saddle.", "eV": {"r²SCAN+rVV10": 0.16, "CCSD(T) on a cluster": 0.28, "HSE06-D3(BJ)": 0.19, "rev-vdW-DF2": 0.24, "RPBE": 0.32, "ωB97M-V on a cluster": 0.29}, "agreement": "The slab's 3 methods with dispersion span 0.08 eV, or 50% of r²SCAN+rVV10's value.", "zero_point_term_to_add_eV": {"r²SCAN+rVV10": -0.01}}, {"quantity": "adsorption energy", "definition": "The energy of the path's start less that of the reactants apart. It's negative where the gas binds, before it reacts. Only places near the reacting sites were searched.", "eV": {"r²SCAN+rVV10": -0.45, "CCSD(T) on a cluster": -0.39, "HSE06-D3(BJ)": -0.57, "rev-vdW-DF2": -0.41, "RPBE": 0.12, "ωB97M-V on a cluster": -0.47}, "agreement": "The slab's 3 methods with dispersion agree on the sign, and span 0.16 eV, or 36% of r²SCAN+rVV10's value. RPBE, without dispersion, has the opposite sign to r²SCAN+rVV10.", "zero_point_term_to_add_eV": {"r²SCAN+rVV10": 0.03}}, {"quantity": "reaction energy", "definition": "The energy of the path's end less that of the reactants apart. It's negative where the step releases energy. The product is the minimum in which this path ends, and may not be the lowest.", "eV": {"r²SCAN+rVV10": -2.42, "CCSD(T) on a cluster": -2.43, "HSE06-D3(BJ)": -2.52, "rev-vdW-DF2": -2.19, "RPBE": -1.63, "ωB97M-V on a cluster": -2.43}, "agreement": "The slab's 3 methods with dispersion agree on the sign, and span 0.33 eV, or 14% of r²SCAN+rVV10's value. RPBE, without dispersion, has the same sign as r²SCAN+rVV10.", "zero_point_term_to_add_eV": {"r²SCAN+rVV10": 0.05}}], "rate_constants": {"about": "log₁₀ of rates in s⁻¹ over one saddle at one site, by harmonic transition-state theory. Each takes its method's energies, and r²SCAN+rVV10's quantum vibrations of the atoms that the zero-point terms cover, with those under 50 cm⁻¹ raised to that. The spread is that of the methods with dispersion. It isn't the whole error, since tunnelling, other paths, anharmonic motion and the other atoms' entropy are left out. None is given where a barrier is too low for the theory, or from a molecule that the method binds by under 3kT. They haven't been checked against measurements, and aren't rates of growth or etching.", "tables": [{"of": "From the gas over the saddle. It's for a free site and an ideal gas at 1 Torr, and holds while adsorbed molecules mostly desorb again. None is given where they would mostly fill the site.", "rates": [{"celsius": 400, "log10_per_second": {"r²SCAN+rVV10": 2.9, "CCSD(T) on a cluster": 1.6, "HSE06-D3(BJ)": 3.6, "rev-vdW-DF2": 2.0, "RPBE": -1.6, "ωB97M-V on a cluster": 2.1}, "spread_in_decades": 2.0}, {"celsius": 600, "log10_per_second": {"r²SCAN+rVV10": 2.6, "CCSD(T) on a cluster": 1.6, "HSE06-D3(BJ)": 3.1, "rev-vdW-DF2": 1.9, "RPBE": -0.9, "ωB97M-V on a cluster": 2.0}, "spread_in_decades": 1.5}, {"celsius": 800, "log10_per_second": {"r²SCAN+rVV10": 2.5, "CCSD(T) on a cluster": 1.6, "HSE06-D3(BJ)": 2.9, "rev-vdW-DF2": 1.9, "RPBE": -0.4, "ωB97M-V on a cluster": 2.0}, "spread_in_decades": 1.3}, {"celsius": 1000, "log10_per_second": {"r²SCAN+rVV10": 2.4, "CCSD(T) on a cluster": 1.7, "HSE06-D3(BJ)": 2.7, "rev-vdW-DF2": 1.9, "RPBE": 0.0, "ωB97M-V on a cluster": 2.0}, "spread_in_decades": 1.0}]}, {"of": "From the path's start over the saddle. The molecule can desorb instead, so this doesn't rank gases by how readily they react.", "rates": [{"celsius": 400, "log10_per_second": {"r²SCAN+rVV10": 10.9, "CCSD(T) on a cluster": 9.9, "HSE06-D3(BJ)": 10.6, "rev-vdW-DF2": 10.3, "RPBE": null, "ωB97M-V on a cluster": 9.9}, "spread_in_decades": 1.0}, {"celsius": 600, "log10_per_second": {"r²SCAN+rVV10": 11.1, "CCSD(T) on a cluster": 10.4, "HSE06-D3(BJ)": 10.9, "rev-vdW-DF2": 10.7, "RPBE": null, "ωB97M-V on a cluster": 10.4}, "spread_in_decades": 0.7}, {"celsius": 800, "log10_per_second": {"r²SCAN+rVV10": 11.3, "CCSD(T) on a cluster": 10.7, "HSE06-D3(BJ)": 11.1, "rev-vdW-DF2": 10.9, "RPBE": null, "ωB97M-V on a cluster": 10.7}, "spread_in_decades": 0.6}, {"celsius": 1000, "log10_per_second": {"r²SCAN+rVV10": 11.4, "CCSD(T) on a cluster": 10.9, "HSE06-D3(BJ)": 11.3, "rev-vdW-DF2": 11.1, "RPBE": null, "ωB97M-V on a cluster": 10.9}, "spread_in_decades": 0.5}]}, {"of": "Backwards from the path's end over the saddle.", "rates": [{"celsius": 400, "log10_per_second": {"r²SCAN+rVV10": -3.0, "CCSD(T) on a cluster": -4.5, "HSE06-D3(BJ)": -3.2, "rev-vdW-DF2": -2.2, "RPBE": -1.7, "ωB97M-V on a cluster": -3.9}, "spread_in_decades": 2.3}, {"celsius": 600, "log10_per_second": {"r²SCAN+rVV10": 0.6, "CCSD(T) on a cluster": -0.5, "HSE06-D3(BJ)": 0.5, "rev-vdW-DF2": 1.2, "RPBE": 1.7, "ωB97M-V on a cluster": -0.1}, "spread_in_decades": 1.7}, {"celsius": 800, "log10_per_second": {"r²SCAN+rVV10": 2.9, "CCSD(T) on a cluster": 2.0, "HSE06-D3(BJ)": 2.8, "rev-vdW-DF2": 3.4, "RPBE": 3.7, "ωB97M-V on a cluster": 2.3}, "spread_in_decades": 1.4}, {"celsius": 1000, "log10_per_second": {"r²SCAN+rVV10": 4.5, "CCSD(T) on a cluster": 3.7, "HSE06-D3(BJ)": 4.4, "rev-vdW-DF2": 4.9, "RPBE": 5.2, "ωB97M-V on a cluster": 4.0}, "spread_in_decades": 1.2}]}]}, "notes": ["HSE06-D3(BJ)'s values, and those on a cluster that build on them, are less sure, since the program warned of the path's start and the saddle (dispersion reference change)."], "states": {"about": "All of these are r²SCAN+rVV10's, unless a key names another method. An atom's number is its place in the cell, and a bonded neighbour is any atom within about 1.3 times the sum of the covalent radii, which at a saddle can be a mere contact. Energies count from the surface before the step, with any arriving gas far away. An imaginary wavenumber is from DFT's curvature along a direction that the optimiser's model gave, so its size is a lower limit. Stiff vibrations are the harmonic ones above 1300 cm⁻¹, of the atoms around the reacting bonds alone. Bader's charges are left out where their basins were doubtful, and on a slab with covalent bonds between like atoms, where their signs can mislead. Löwdin's are on another scale, and are too positive by the electrons that their orbitals miss, as their mean shows. A slab's gap and edges are those of the whole thin slab at its k-points, surface states and underside included, so they aren't the material's own. Those points omit Γ, so they can overstate even the slab's gap, and serve only to compare states. Where a molecule has no bound empty level, its LUMO is a state of its box. The dipole is the whole cell's, and is positive where its positive end is on top.", "in_order": [{"state": "the surface before the step", "is": "a minimum", "stiff_vibrations_per_cm": [2136, 2160], "bonded_neighbours_Å": {"Si2": "Si5 2.28, Si4 2.37, Si14 2.41", "Si5": "Si2 2.28, Si17 2.32, Si3 2.34"}, "loewdin_charges_e": {"Si2": -0.14, "Si5": 0.22, "mean of all atoms": 0.04}, "gap_eV": {"r²SCAN+rVV10": 1.0, "HSE06-D3(BJ)": 1.41}, "band_edges_from_the_vacuum_eV": {"r²SCAN+rVV10": {"highest_filled": -5.14, "lowest_empty": -4.15}, "HSE06-D3(BJ)": {"highest_filled": -5.35, "lowest_empty": -3.94}}, "dipole_e_Å": -0.07}, {"state": "the arriving gas", "is": "a molecule of SiH₃Cl", "lengths_Å": {"Si83–H85": 1.48}, "stiff_vibrations_per_cm": [2246, 2255, 2256], "bonded_neighbours_Å": {"Si83": "H86 1.48, H85 1.48, H87 1.48, Cl84 2.05", "H85": "Si83 1.48"}, "loewdin_charges_e": {"Si83": 0.8, "H85": -0.08, "mean of all atoms": 0.06}, "homo_lumo_gap_eV": {"r²SCAN+rVV10": 7.31, "HSE06-D3(BJ)": 7.88}}, {"state": "the path's start", "is": "a minimum", "energy_eV": -0.45, "lengths_Å": {"Si83–Si2": 3.43, "H85–Si5": 1.84, "Si83–H85": 1.55}, "stiff_vibrations_per_cm": [1817, 2124, 2149, 2280, 2310], "bonded_neighbours_Å": {"Si2": "Si5 2.32, Si4 2.38, Si14 2.39", "Si5": "H85 1.84, Si2 2.32, Si17 2.34, Si3 2.35", "Si83": "H87 1.47, H86 1.47, H85 1.55, Cl84 2.05", "H85": "Si83 1.55, Si5 1.84"}, "loewdin_charges_e": {"Si2": -0.21, "Si5": 0.23, "Si83": 0.82, "H85": -0.08, "mean of all atoms": 0.04}, "gap_eV": {"r²SCAN+rVV10": 1.46, "HSE06-D3(BJ)": 1.88}, "dipole_e_Å": 0.09}, {"state": "the saddle", "is": "a saddle", "energy_eV": -0.29, "lengths_Å": {"Si83–Si2": 2.74, "H85–Si5": 1.62, "Si83–H85": 1.68}, "angles_deg": {"H85–Si83–Si2": 81, "Si83–H85–Si5": 107}, "imaginary_wavenumber_per_cm": 85, "stiff_vibrations_per_cm": [1649, 2135, 2158, 2242, 2289], "bonded_neighbours_Å": {"Si2": "Si5 2.32, Si4 2.36, Si14 2.36, Si83 2.74", "Si5": "H85 1.62, Si2 2.32, Si17 2.34, Si3 2.36, Si83 2.66", "Si83": "H86 1.47, H87 1.47, H85 1.68, Cl84 2.11, Si5 2.66, Si2 2.74", "H85": "Si5 1.62, Si83 1.68"}, "loewdin_charges_e": {"Si2": -0.2, "Si5": 0.2, "Si83": 0.8, "H85": -0.04, "mean of all atoms": 0.04}, "gap_eV": {"r²SCAN+rVV10": 1.78, "HSE06-D3(BJ)": 2.2}, "dipole_e_Å": -0.13}, {"state": "the path's end", "is": "a minimum", "energy_eV": -2.42, "lengths_Å": {"Si83–Si2": 2.36, "H85–Si5": 1.49, "Si83–H85": 3.95}, "stiff_vibrations_per_cm": [2149, 2157, 2164, 2205, 2243], "bonded_neighbours_Å": {"Si2": "Si4 2.35, Si5 2.35, Si14 2.36, Si83 2.36", "Si5": "H85 1.49, Si3 2.35, Si17 2.35, Si2 2.35", "Si83": "H86 1.48, H87 1.48, Cl84 2.07, Si2 2.36", "H85": "Si5 1.49"}, "loewdin_charges_e": {"Si2": -0.03, "Si5": 0.15, "Si83": 0.63, "H85": -0.04, "mean of all atoms": 0.04}, "gap_eV": {"r²SCAN+rVV10": 2.05, "HSE06-D3(BJ)": 2.48}, "dipole_e_Å": -0.15}]}, "structures": {"about": "Positions in Å of the reacting groups and the atoms that hold them, with the vacuum along +z. The slab is periodic in its plane, so two bonded atoms may be printed a cell apart. The minima and saddles are r²SCAN+rVV10's.", "the path's start": "Si2 3.78 1.16 15.19; Si3 7.67 1.35 14.82; Si4 1.97 2.67 14.86; Si5 5.61 2.44 14.55; Si14 3.87 0.05 13.06; Si17 5.75 4.12 12.94; Si83 5.37 3.26 17.39; Cl84 6.15 4.76 18.54; H85 5.81 3.62 15.95; H86 6.00 1.98 17.74; H87 3.90 3.30 17.44", "the saddle": "Si2 3.78 1.21 15.06; Si3 7.69 1.34 14.82; Si4 1.96 2.70 14.85; Si5 5.65 2.51 14.59; Si14 3.85 0.00 13.04; Si17 5.77 4.16 12.93; Si83 5.13 2.29 17.19; Cl84 6.41 3.48 18.36; H85 5.66 3.34 15.98; H86 5.64 0.96 17.55; H87 3.78 2.77 17.55", "the path's end": "Si2 3.84 1.37 14.91; Si3 7.68 1.37 14.88; Si4 1.92 2.72 14.87; Si5 5.76 2.72 14.88; Si14 3.85 -0.01 13.00; Si17 5.76 4.08 12.96; Si83 3.74 0.36 17.03; Cl84 5.21 1.20 18.23; H85 5.76 3.61 16.08; H86 3.96 -1.11 17.07; H87 2.44 0.67 17.67"}, "run_times": ["relaxations with the learned potential PET-MAD and D3(BJ) (82 atoms): 29 s on 8 vCPUs (AMD EPYC).", "search for the step's paths with the learned potential PET-MAD and D3(BJ) (87 atoms): 725 s on 16 vCPUs (Intel Xeon).", "r²SCAN+rVV10 relaxation in our DFT code, with the learned potential PET-MAD choosing the steps, 4 runs (82 to 87 atoms): 39 to 86 s each on 16 vCPUs (AMD EPYC).", "r²SCAN+rVV10 single point in our DFT code, with a search for lower electronic states, 7 runs (82 to 87 atoms): 55 to 128 s each on 16 vCPUs (AMD EPYC, Intel Xeon).", "r²SCAN+rVV10 relaxation of a molecule in our DFT code, with the learned potential PET-MAD choosing the steps (5 atoms): 15 s on 8 vCPUs (AMD EPYC).", "r²SCAN+rVV10 single point of a molecule in our DFT code, with a search for lower electronic states (5 atoms): 17 s on 8 vCPUs (AMD EPYC).", "r²SCAN+rVV10 search for saddles and their ends in our DFT code, with the learned potential PET-MAD choosing the steps (87 atoms): 1,253 s on 16 vCPUs (Intel Xeon).", "rev-vdW-DF2 single point of a molecule in our DFT code, with a search for lower electronic states (5 atoms): 19 s on 8 vCPUs (AMD EPYC).", "RPBE single point of a molecule in our DFT code, with a search for lower electronic states (5 atoms): 10 s on 8 vCPUs (AMD EPYC).", "HSE06-D3(BJ) single point of a molecule in our DFT code, with a search for lower electronic states (5 atoms): 18 s on 8 vCPUs (AMD EPYC).", "rev-vdW-DF2 single point in our DFT code, with a search for lower electronic states (82 atoms): 45 s on 16 vCPUs (AMD EPYC).", "RPBE single point in our DFT code, with a search for lower electronic states (82 atoms): 38 s on 16 vCPUs (AMD EPYC).", "HSE06-D3(BJ) single point in our DFT code, with a search for lower electronic states (82 atoms): 13 s on one H200.", "rev-vdW-DF2 single points on 3 structures in our DFT code, with a search for lower electronic states (87 atoms): 195 s on 16 vCPUs (AMD EPYC).", "RPBE single points on 3 structures in our DFT code, with a search for lower electronic states (87 atoms): 152 s on 16 vCPUs (AMD EPYC).", "HSE06-D3(BJ) single points on 3 structures in our DFT code, with a search for lower electronic states (87 atoms): 45 s on one H200.", "r²SCAN+rVV10 force constants by finite differences in our DFT code, 4 runs (82 to 87 atoms): 237 to 890 s each on 16 vCPUs (AMD EPYC).", "r²SCAN+rVV10 force constants by finite differences in our DFT code (5 atoms): 81 s on 8 vCPUs (AMD EPYC).", "single points of a molecule or a capped cluster in HSE06-D3(BJ), ωB97M-V, r²SCAN+rVV10, in a triple-zeta basis, in our DFT code, 5 runs (5 to 23 atoms): 8 to 40 s each on 8 vCPUs (AMD EPYC).", "CCSD(T) of a molecule or a capped cluster in a triple-zeta basis, with MP2 in a quadruple-zeta one, in our DFT code, 4 runs (18 to 23 atoms): 57 to 282 s each on 16 vCPUs (AMD EPYC, Intel Xeon).", "CCSD(T) of a molecule or a capped cluster in a triple-zeta basis, with MP2 in a quadruple-zeta one, in our DFT code (5 atoms): 10 s on 8 vCPUs (AMD EPYC)."]}